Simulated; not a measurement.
{"material": "amorphous Ta₀.₉La₀.₁O₁.₄₆N₀.₆₃ on GaN", "family": "amorphous insulators on GaN and silicon carbide", "design": {"channel": "GaN", "host": "Ta", "guest": "La", "share": 0.1, "nitrogen": 0.3}, "what": "one periodic stack of amorphous Ta₀.₉La₀.₁O₁.₄₆N₀.₆₃ and GaN(0001), with two interfaces", "formula": "Ga120La3Ta31H18N144O55", "method": "Quenched from the melt with the learned potential PET-MAD, and partly relaxed in r²SCAN with the channel's inner planes held. The barriers use this stack's line-up, HSE06 edges for the channel, and dielectric-dependent PBE0 edges for the vibrating glass. The channel is two mirrored halves, whose backs are capped with hydrogen and face each other across a gap.", "check_against_measurements": {"summary": "Barriers for holes were compared with 18 photoemission values from three groups, mostly of simple oxides on GaN. A change of insulator within one group's values was 0.63 eV off, against 1.03 eV for predicting no change, but among the metal oxides alone it was hardly better than predicting no change. Barriers for electrons failed the same check (1.6 eV off, no better than no change), and oxynitrides, the interface's own dipole and the other properties are unchecked.", "properties": {"barrier for holes": {"bar": "missed, with an error in a change of 0.63 eV, where 0.5 was allowed and predicting no change gives 1.03", "least_change_taken_as_resolved": "0.65 eV"}}, "failed": {"barrier for electrons": "an error in a change of 1.63 eV, against a bar of 0.50 and 1.60 for predicting no change"}}, "known_limit": "Against 12 measured cases on GaN and SiC, ten of this method's conduction edges were within about 0.8 eV, as often high as low. MgO's was about 3 eV too low, and that of an oxide of Al and Ti 1.5 eV too high. So a change in the barrier for electrons between insulators was no better than predicting none.", "caveats": ["By our own rule, a cell is partly crystallised if its cations' strongest Bragg peak is over half a perfect crystal's. Glassy ones have 0.15 to 0.4 of it, and some lie between.", "The hybrid's gaps of these glasses can miss those of real films by about 2 eV either way. Silica's is 9.9 eV against a measured 8.9 (Afanas'ev and Stesmans, 2000), and MgO's barriers on GaN are 2.3 eV for holes and 0.1 for electrons, against a measured 1.2 and 2.8 (Supardan and colleagues, 2019)."], "against_photoemission": "This very pair wasn't compared. In the check's Ta₂O₅ on GaN, the insulator's conduction edge over the channel's valence edge is 0.78 eV above one group's measured value, and the barrier for holes is 0.44 eV above one group's measured value. Nitrogen moves the valence edge, and this design may miss by another amount.", "quench_ps": 13.8, "partly_crystallised": false, "strongest_bragg_peak_of_the_cations": 0.305, "barriers_ev": {"electrons": 0.712, "holes": 0.109}, "r2scan_gap_at_one_k_point_ev": 2.188, "largest_force_left_ev_angstrom": 0.074, "structure_from_learned_potential": {"lattice_angstrom": [[9.567, 5.524, 0.0], [-9.567, 5.524, 0.0], [0.0, 0.0, 46.629]], "sites_fractional": [["Ga", 0.9998, 0.5057, 0.6012], ["Ga", 0.1663, 0.8326, 0.5996], ["Ga", 0.001, 0.004, 0.6018], ["Ga", 0.1633, 0.3361, 0.6003], ["Ga", 0.3343, 0.6688, 0.6002], ["Ga", 0.3353, 0.1718, 0.6014], ["Ga", 0.4942, 0.4963, 0.6039], ["Ga", 0.6705, 0.8355, 0.6025], ["Ga", 0.5008, 0.0015, 0.6006], ["Ga", 0.6656, 0.3352, 0.6033], ["Ga", 0.8337, 0.6699, 0.6047], ["Ga", 0.8292, 0.1661, 0.5981], ["N", 0.168, 0.6673, 0.587], ["N", 0.334, 0.0026, 0.5877], ["N", 0.1674, 0.1706, 0.5879], ["N", 0.3336, 0.5023, 0.5876], ["N", 0.503, 0.8339, 0.588], ["N", 0.4998, 0.3363, 0.5883], ["N", 0.6639, 0.6641, 0.5903], ["N", 0.8345, 0.0002, 0.587], ["N", 0.6626, 0.169, 0.5869], ["N", 0.8317, 0.5038, 0.5889], ["N", 0.9984, 0.834, 0.5878], ["N", 0.996, 0.3367, 0.5873], ["Ga", 0.1668, 0.6664, 0.5454], ["Ga", 0.3337, 0.0008, 0.5458], ["Ga", 0.1668, 0.1669, 0.546], ["Ga", 0.3343, 0.5003, 0.546], ["Ga", 0.501, 0.8334, 0.546], ["Ga", 0.5003, 0.3341, 0.5465], ["Ga", 0.6663, 0.6657, 0.5473], ["Ga", 0.8336, 0.9993, 0.5456], ["Ga", 0.6656, 0.1675, 0.5456], ["Ga", 0.8326, 0.5007, 0.5468], ["Ga", 0.9989, 0.8328, 0.5462], ["Ga", 0.9998, 0.3344, 0.5456], ["N", 0.0, 0.5, 0.5323], ["N", 0.1667, 0.8333, 0.5323], ["N", 0.0, 0.0, 0.5323], ["N", 0.1667, 0.3333, 0.5323], ["N", 0.3333, 0.6667, 0.5323], ["N", 0.3333, 0.1667, 0.5323], ["N", 0.5, 0.5, 0.5323], ["N", 0.6667, 0.8333, 0.5323], ["N", 0.5, 0.0, 0.5323], ["N", 0.6667, 0.3333, 0.5323], ["N", 0.8333, 0.6667, 0.5323], ["N", 0.8333, 0.1667, 0.5323], ["Ga", 0.0, 0.5, 0.4903], ["Ga", 0.1667, 0.8333, 0.4903], ["Ga", 0.0, 0.0, 0.4903], ["Ga", 0.1667, 0.3333, 0.4903], ["Ga", 0.3333, 0.6667, 0.4903], ["Ga", 0.3333, 0.1667, 0.4903], ["Ga", 0.5, 0.5, 0.4903], ["Ga", 0.6667, 0.8333, 0.4903], ["Ga", 0.5, 0.0, 0.4903], ["Ga", 0.6667, 0.3333, 0.4903], ["Ga", 0.8333, 0.6667, 0.4903], ["Ga", 0.8333, 0.1667, 0.4903], ["N", 0.1667, 0.6667, 0.4766], ["N", 0.3333, 1.0, 0.4766], ["N", 0.1667, 0.1667, 0.4766], ["N", 0.3333, 0.5, 0.4766], ["N", 0.5, 0.8333, 0.4766], ["N", 0.5, 0.3333, 0.4766], ["N", 0.6667, 0.6667, 0.4766], ["N", 0.8333, 1.0, 0.4766], ["N", 0.6667, 0.1667, 0.4766], ["N", 0.8333, 0.5, 0.4766], ["N", 0.0, 0.8333, 0.4766], ["N", 1.0, 0.3333, 0.4766], ["Ga", 0.1667, 0.6667, 0.4346], ["Ga", 0.3333, 1.0, 0.4346], ["Ga", 0.1667, 0.1667, 0.4346], ["Ga", 0.3333, 0.5, 0.4346], ["Ga", 0.5, 0.8333, 0.4346], ["Ga", 0.5, 0.3333, 0.4346], ["Ga", 0.6667, 0.6667, 0.4346], ["Ga", 0.8333, 1.0, 0.4346], ["Ga", 0.6667, 0.1667, 0.4346], ["Ga", 0.8333, 0.5, 0.4346], ["Ga", 0.0, 0.8333, 0.4346], ["Ga", 1.0, 0.3333, 0.4346], ["N", 0.0, 0.5, 0.4209], ["N", 0.1667, 0.8333, 0.4209], ["N", 0.0, 0.0, 0.4209], ["N", 0.1667, 0.3333, 0.4209], ["N", 0.3333, 0.6667, 0.4209], ["N", 0.3333, 0.1667, 0.4209], ["N", 0.5, 0.5, 0.4209], ["N", 0.6667, 0.8333, 0.4209], ["N", 0.5, 0.0, 0.4209], ["N", 0.6667, 0.3333, 0.4209], ["N", 0.8333, 0.6667, 0.4209], ["N", 0.8333, 0.1667, 0.4209], ["Ga", 0.0, 0.5, 0.3789], ["Ga", 0.1667, 0.8333, 0.3789], ["Ga", 0.0, 0.0, 0.3789], ["Ga", 0.1667, 0.3333, 0.3789], ["Ga", 0.3333, 0.6667, 0.3789], ["Ga", 0.3333, 0.1667, 0.3789], ["Ga", 0.5, 0.5, 0.3789], ["Ga", 0.6667, 0.8333, 0.3789], ["Ga", 0.5, 0.0, 0.3789], ["Ga", 0.6667, 0.3333, 0.3789], ["Ga", 0.8333, 0.6667, 0.3789], ["Ga", 0.8333, 0.1667, 0.3789], ["N", 0.1667, 0.6667, 0.3652], ["N", 0.3333, 1.0, 0.3652], ["N", 0.1667, 0.1667, 0.3652], ["N", 0.3333, 0.5, 0.3652], ["N", 0.5, 0.8333, 0.3652], ["N", 0.5, 0.3333, 0.3652], ["N", 0.6667, 0.6667, 0.3652], ["N", 0.8333, 1.0, 0.3652], ["N", 0.6667, 0.1667, 0.3652], ["N", 0.8333, 0.5, 0.3652], ["N", 0.0, 0.8333, 0.3652], ["N", 1.0, 0.3333, 0.3652], ["H", 0.3333, 1.0, 0.3433], ["H", 0.1667, 0.1667, 0.3433], ["H", 0.3333, 0.5, 0.3433], ["H", 0.5, 0.8333, 0.3433], ["H", 0.6667, 0.6667, 0.3433], ["H", 0.6667, 0.1667, 0.3433], ["H", 0.8333, 0.5, 0.3433], ["H", 0.0, 0.8333, 0.3433], ["H", 1.0, 0.3333, 0.3433], ["Ga", 0.9995, 0.5028, 0.9993], ["Ga", 0.1684, 0.8318, 0.9998], ["Ga", 0.9982, 0.9985, 0.007], ["Ga", 0.1659, 0.333, 0.0003], ["Ga", 0.3308, 0.6631, 0.0007], ["Ga", 0.3346, 0.1651, 0.9994], ["Ga", 0.4961, 0.4967, 0.0009], ["Ga", 0.6627, 0.8298, 0.0], ["Ga", 0.4996, 0.0006, 0.0008], ["Ga", 0.6678, 0.3364, 0.9996], ["Ga", 0.8273, 0.6633, 0.9999], ["Ga", 0.8334, 0.1688, 0.9978], ["N", 0.1671, 0.6675, 0.014], ["N", 0.3321, 0.999, 0.0144], ["N", 0.1668, 0.1648, 0.0137], ["N", 0.3316, 0.4975, 0.015], ["N", 0.4982, 0.8326, 0.0135], ["N", 0.4988, 0.3317, 0.014], ["N", 0.6627, 0.665, 0.0142], ["N", 0.8307, 0.9988, 0.0134], ["N", 0.6672, 0.1686, 0.013], ["N", 0.831, 0.5008, 0.0147], ["N", 0.9985, 0.8301, 0.0127], ["N", 0.9989, 0.3336, 0.0128], ["Ga", 0.1667, 0.6664, 0.0556], ["Ga", 0.3334, 0.0001, 0.0558], ["Ga", 0.169, 0.1684, 0.0563], ["Ga", 0.3336, 0.5, 0.0561], ["Ga", 0.4994, 0.833, 0.0556], ["Ga", 0.5006, 0.3334, 0.0556], ["Ga", 0.666, 0.6661, 0.0558], ["Ga", 0.8311, 0.0001, 0.0561], ["Ga", 0.667, 0.1676, 0.0552], ["Ga", 0.8329, 0.4996, 0.0558], ["Ga", 0.9999, 0.8308, 0.0561], ["Ga", 0.9996, 0.3336, 0.055], ["N", 0.0, 0.5, 0.0694], ["N", 0.1667, 0.8333, 0.0694], ["N", 0.0, 0.0, 0.0694], ["N", 0.1667, 0.3333, 0.0694], ["N", 0.3333, 0.6667, 0.0694], ["N", 0.3333, 0.1667, 0.0694], ["N", 0.5, 0.5, 0.0694], ["N", 0.6667, 0.8333, 0.0694], ["N", 0.5, 0.0, 0.0694], ["N", 0.6667, 0.3333, 0.0694], ["N", 0.8333, 0.6667, 0.0694], ["N", 0.8333, 0.1667, 0.0694], ["Ga", 0.0, 0.5, 0.1114], ["Ga", 0.1667, 0.8333, 0.1114], ["Ga", 0.0, 0.0, 0.1114], ["Ga", 0.1667, 0.3333, 0.1114], ["Ga", 0.3333, 0.6667, 0.1114], ["Ga", 0.3333, 0.1667, 0.1114], ["Ga", 0.5, 0.5, 0.1114], ["Ga", 0.6667, 0.8333, 0.1114], ["Ga", 0.5, 0.0, 0.1114], ["Ga", 0.6667, 0.3333, 0.1114], ["Ga", 0.8333, 0.6667, 0.1114], ["Ga", 0.8333, 0.1667, 0.1114], ["N", 0.1667, 0.6667, 0.1251], ["N", 0.3333, 1.0, 0.1251], ["N", 0.1667, 0.1667, 0.1251], ["N", 0.3333, 0.5, 0.1251], ["N", 0.5, 0.8333, 0.1251], ["N", 0.5, 0.3333, 0.1251], ["N", 0.6667, 0.6667, 0.1251], ["N", 0.8333, 1.0, 0.1251], ["N", 0.6667, 0.1667, 0.1251], ["N", 0.8333, 0.5, 0.1251], ["N", 0.0, 0.8333, 0.1251], ["N", 1.0, 0.3333, 0.1251], ["Ga", 0.1667, 0.6667, 0.1671], ["Ga", 0.3333, 1.0, 0.1671], ["Ga", 0.1667, 0.1667, 0.1671], ["Ga", 0.3333, 0.5, 0.1671], ["Ga", 0.5, 0.8333, 0.1671], ["Ga", 0.5, 0.3333, 0.1671], ["Ga", 0.6667, 0.6667, 0.1671], ["Ga", 0.8333, 1.0, 0.1671], ["Ga", 0.6667, 0.1667, 0.1671], ["Ga", 0.8333, 0.5, 0.1671], ["Ga", 0.0, 0.8333, 0.1671], ["Ga", 1.0, 0.3333, 0.1671], ["N", 0.0, 0.5, 0.1808], ["N", 0.1667, 0.8333, 0.1808], ["N", 0.0, 0.0, 0.1808], ["N", 0.1667, 0.3333, 0.1808], ["N", 0.3333, 0.6667, 0.1808], ["N", 0.3333, 0.1667, 0.1808], ["N", 0.5, 0.5, 0.1808], ["N", 0.6667, 0.8333, 0.1808], ["N", 0.5, 0.0, 0.1808], ["N", 0.6667, 0.3333, 0.1808], ["N", 0.8333, 0.6667, 0.1808], ["N", 0.8333, 0.1667, 0.1808], ["Ga", 0.0, 0.5, 0.2228], ["Ga", 0.1667, 0.8333, 0.2228], ["Ga", 0.0, 0.0, 0.2228], ["Ga", 0.1667, 0.3333, 0.2228], ["Ga", 0.3333, 0.6667, 0.2228], ["Ga", 0.3333, 0.1667, 0.2228], ["Ga", 0.5, 0.5, 0.2228], ["Ga", 0.6667, 0.8333, 0.2228], ["Ga", 0.5, 0.0, 0.2228], ["Ga", 0.6667, 0.3333, 0.2228], ["Ga", 0.8333, 0.6667, 0.2228], ["Ga", 0.8333, 0.1667, 0.2228], ["N", 0.1667, 0.6667, 0.2365], ["N", 0.3333, 1.0, 0.2365], ["N", 0.1667, 0.1667, 0.2365], ["N", 0.3333, 0.5, 0.2365], ["N", 0.5, 0.8333, 0.2365], ["N", 0.5, 0.3333, 0.2365], ["N", 0.6667, 0.6667, 0.2365], ["N", 0.8333, 1.0, 0.2365], ["N", 0.6667, 0.1667, 0.2365], ["N", 0.8333, 0.5, 0.2365], ["N", 0.0, 0.8333, 0.2365], ["N", 1.0, 0.3333, 0.2365], ["H", 0.3333, 1.0, 0.2584], ["H", 0.1667, 0.1667, 0.2584], ["H", 0.3333, 0.5, 0.2584], ["H", 0.5, 0.8333, 0.2584], ["H", 0.6667, 0.6667, 0.2584], ["H", 0.6667, 0.1667, 0.2584], ["H", 0.8333, 0.5, 0.2584], ["H", 0.0, 0.8333, 0.2584], ["H", 1.0, 0.3333, 0.2584], ["N", 0.132, 0.9279, 0.8206], ["Ta", 0.0738, 0.4442, 0.8169], ["Ta", 0.2139, 0.5507, 0.7248], ["O", 0.1896, 0.3312, 0.9617], ["Ta", 0.3599, 0.3055, 0.871], ["O", 0.3853, 0.9904, 0.7408], ["Ta", 0.3052, 0.4839, 0.9381], ["N", 0.251, 0.1471, 0.7192], ["O", 0.8041, 0.1536, 0.6369], ["O", 0.7246, 0.7737, 0.699], ["N", 0.9201, 0.1915, 0.8897], ["O", 0.4278, 0.604, 0.6949], ["O", 0.1966, 0.8662, 0.9605], ["La", 0.5291, 0.2629, 0.6797], ["O", 0.5174, 0.867, 0.6868], ["O", 0.9692, 0.9461, 0.869], ["N", 0.8537, 0.6983, 0.6463], ["N", 0.8022, 0.6678, 0.8566], ["Ta", 0.3448, 0.9987, 0.9394], ["N", 0.364, 0.348, 0.9105], ["O", 0.9213, 0.3457, 0.791], ["Ta", 0.8752, 0.5079, 0.7357], ["N", 0.0514, 0.5247, 0.743], ["Ta", 0.049, 0.8281, 0.8836], ["N", 0.4761, 0.464, 0.8473], ["N", 0.1633, 0.4268, 0.6916], ["O", 0.8402, 0.0313, 0.683], ["O", 0.7059, 0.8586, 0.6421], ["O", 0.172, 0.1646, 0.7758], ["Ta", 0.584, 0.944, 0.8294], ["O", 0.2577, 0.4254, 0.7468], ["O", 0.1624, 0.4685, 0.9116], ["Ta", 0.6654, 0.5132, 0.8337], ["O", 0.8459, 0.4087, 0.9074], ["N", 0.6152, 0.0664, 0.7973], ["O", 0.4485, 0.3478, 0.7791], ["O", 0.4418, 0.4658, 0.6433], ["O", 0.8922, 0.9306, 0.7925], ["O", 0.7847, 0.9848, 0.8431], ["La", 0.6836, 0.0114, 0.9272], ["O", 0.504, 0.9727, 0.64], ["N", 0.0395, 0.8617, 0.6892], ["La", 0.9449, 0.3347, 0.6706], ["O", 0.4265, 0.9225, 0.9085], ["O", 0.1735, 0.2122, 0.8619], ["O", 0.5032, 0.79, 0.7978], ["O", 0.483, 0.4855, 0.9605], ["O", 0.1218, 0.7406, 0.8628], ["O", 0.4998, 0.3952, 0.7271], ["Ta", 0.9891, 0.3851, 0.8936], ["O", 0.6514, 0.3316, 0.6418], ["Ta", 0.6816, 0.0221, 0.6657], ["Ta", 0.0645, 0.9719, 0.7862], ["Ta", 0.8456, 0.5358, 0.9384], ["N", 0.3335, 0.9937, 0.6846], ["Ta", 0.4766, 0.621, 0.8183], ["O", 0.6727, 0.3717, 0.9596], ["O", 0.029, 0.4537, 0.8562], ["N", 0.3644, 0.167, 0.9593], ["O", 0.5039, 0.1796, 0.9127], ["O", 0.8187, 0.1435, 0.9596], ["O", 0.4919, 0.9945, 0.9608], ["N", 0.3767, 0.726, 0.7398], ["Ta", 0.9837, 0.6655, 0.6676], ["O", 0.0806, 0.6157, 0.8111], ["O", 0.6876, 0.169, 0.686], ["N", 0.7078, 0.3541, 0.7543], ["Ta", 0.3113, 0.2915, 0.7492], ["Ta", 0.1762, 0.9911, 0.6575], ["Ta", 0.5662, 0.7568, 0.7202], ["Ta", 0.3429, 0.8398, 0.6682], ["Ta", 0.7502, 0.8057, 0.8647], ["O", 0.1516, 0.3688, 0.6384], ["O", 0.3318, 0.6686, 0.6416], ["Ta", 0.498, 0.3236, 0.9347], ["O", 0.2171, 0.9638, 0.9013], ["N", 0.6976, 0.3697, 0.8194], ["Ta", 0.2054, 0.8102, 0.8226], ["O", 0.6523, 0.5116, 0.9177], ["O", 0.5763, 0.6391, 0.7479], ["O", 0.6294, 0.9267, 0.7417], ["N", 0.1804, 0.8333, 0.6407], ["O", 0.2691, 0.5111, 0.8135], ["N", 0.873, 0.5153, 0.6943], ["N", 0.3935, 0.9029, 0.8433], ["Ta", 0.4496, 0.0323, 0.8755], ["O", 0.201, 0.6984, 0.6913], ["O", 0.302, 0.8431, 0.7879], ["Ta", 0.9726, 0.1246, 0.8576], ["Ta", 0.7254, 0.2709, 0.79], ["O", 0.0008, 0.5361, 0.6412], ["Ta", 0.3115, 0.5055, 0.662], ["Ta", 0.4573, 0.8908, 0.7621], ["O", 0.6286, 0.0742, 0.8659], ["Ta", 0.6161, 0.4983, 0.7602], ["O", 0.7965, 0.6659, 0.9604], ["O", 0.9591, 0.7064, 0.9127], ["O", 0.0891, 0.8838, 0.753], ["O", 0.3143, 0.621, 0.9623], ["O", 0.653, 0.8152, 0.9605], ["O", 0.0146, 0.2462, 0.8273], ["Ta", 0.218, 0.9672, 0.7214], ["O", 0.4721, 0.6284, 0.9177], ["N", 0.6259, 0.5952, 0.8009], ["N", 0.5611, 0.7499, 0.8487], ["N", 0.7385, 0.8217, 0.9047], ["Ta", 0.8577, 0.8639, 0.668], ["N", 0.0171, 0.0017, 0.6423], ["O", 0.8169, 0.6275, 0.7511], ["Ta", 0.647, 0.6776, 0.933], ["N", 0.9743, 0.5353, 0.9617], ["O", 0.416, 0.1766, 0.8609], ["O", 0.3312, 0.161, 0.6418]]}, "structure_after_r2scan": {"lattice_angstrom": [[9.567, 5.524, 0.0], [-9.567, 5.524, 0.0], [0.0, 0.0, 46.629]], "sites_fractional": [["Ga", 0.0004, 0.5044, 0.6016], ["Ga", 0.1669, 0.8313, 0.6004], ["Ga", 0.0026, 0.0026, 0.6024], ["Ga", 0.1639, 0.3358, 0.6004], ["Ga", 0.335, 0.6681, 0.6006], ["Ga", 0.3356, 0.1702, 0.602], ["Ga", 0.4949, 0.4949, 0.6039], ["Ga", 0.6712, 0.8347, 0.6025], ["Ga", 0.5015, 0.0005, 0.6011], ["Ga", 0.6665, 0.3341, 0.6031], ["Ga", 0.8338, 0.6684, 0.6047], ["Ga", 0.8302, 0.1656, 0.5988], ["N", 0.1687, 0.6664, 0.5873], ["N", 0.3346, 0.0014, 0.5881], ["N", 0.1684, 0.1702, 0.5882], ["N", 0.3346, 0.502, 0.5877], ["N", 0.5037, 0.8334, 0.5882], ["N", 0.5001, 0.3348, 0.5884], ["N", 0.6643, 0.6634, 0.5902], ["N", 0.8357, 0.9999, 0.5874], ["N", 0.6635, 0.1675, 0.5872], ["N", 0.8328, 0.503, 0.5889], ["N", 0.9995, 0.8329, 0.588], ["N", 0.9965, 0.336, 0.5875], ["Ga", 0.1668, 0.6664, 0.5457], ["Ga", 0.3338, 0.0006, 0.5462], ["Ga", 0.1669, 0.1668, 0.5463], ["Ga", 0.3343, 0.5004, 0.5461], ["Ga", 0.501, 0.8335, 0.5462], ["Ga", 0.5002, 0.3338, 0.5466], ["Ga", 0.6664, 0.6656, 0.5473], ["Ga", 0.8339, 0.9994, 0.5459], ["Ga", 0.6656, 0.1673, 0.5458], ["Ga", 0.8329, 0.5007, 0.5468], ["Ga", 0.9991, 0.8328, 0.5464], ["Ga", 0.9997, 0.3343, 0.5458], ["N", 0.0, 0.5, 0.5323], ["N", 0.1667, 0.8333, 0.5323], ["N", 0.0, 0.0, 0.5323], ["N", 0.1667, 0.3333, 0.5323], ["N", 0.3333, 0.6667, 0.5323], ["N", 0.3333, 0.1667, 0.5323], ["N", 0.5, 0.5, 0.5323], ["N", 0.6667, 0.8333, 0.5323], ["N", 0.5, 0.0, 0.5323], ["N", 0.6667, 0.3333, 0.5323], ["N", 0.8333, 0.6667, 0.5323], ["N", 0.8333, 0.1667, 0.5323], ["Ga", 0.0, 0.5, 0.4903], ["Ga", 0.1667, 0.8333, 0.4903], ["Ga", 0.0, 0.0, 0.4903], ["Ga", 0.1667, 0.3333, 0.4903], ["Ga", 0.3333, 0.6667, 0.4903], ["Ga", 0.3333, 0.1667, 0.4903], ["Ga", 0.5, 0.5, 0.4903], ["Ga", 0.6667, 0.8333, 0.4903], ["Ga", 0.5, 0.0, 0.4903], ["Ga", 0.6667, 0.3333, 0.4903], ["Ga", 0.8333, 0.6667, 0.4903], ["Ga", 0.8333, 0.1667, 0.4903], ["N", 0.1667, 0.6667, 0.4766], ["N", 0.3333, 1.0, 0.4766], ["N", 0.1667, 0.1667, 0.4766], ["N", 0.3333, 0.5, 0.4766], ["N", 0.5, 0.8333, 0.4766], ["N", 0.5, 0.3333, 0.4766], ["N", 0.6667, 0.6667, 0.4766], ["N", 0.8333, 1.0, 0.4766], ["N", 0.6667, 0.1667, 0.4766], ["N", 0.8333, 0.5, 0.4766], ["N", 0.0, 0.8333, 0.4766], ["N", 1.0, 0.3333, 0.4766], ["Ga", 0.1667, 0.6667, 0.4346], ["Ga", 0.3333, 1.0, 0.4346], ["Ga", 0.1667, 0.1667, 0.4346], ["Ga", 0.3333, 0.5, 0.4346], ["Ga", 0.5, 0.8333, 0.4346], ["Ga", 0.5, 0.3333, 0.4346], ["Ga", 0.6667, 0.6667, 0.4346], ["Ga", 0.8333, 1.0, 0.4346], ["Ga", 0.6667, 0.1667, 0.4346], ["Ga", 0.8333, 0.5, 0.4346], ["Ga", 0.0, 0.8333, 0.4346], ["Ga", 1.0, 0.3333, 0.4346], ["N", 0.0, 0.5, 0.4209], ["N", 0.1667, 0.8333, 0.4209], ["N", 0.0, 0.0, 0.4209], ["N", 0.1667, 0.3333, 0.4209], ["N", 0.3333, 0.6667, 0.4209], ["N", 0.3333, 0.1667, 0.4209], ["N", 0.5, 0.5, 0.4209], ["N", 0.6667, 0.8333, 0.4209], ["N", 0.5, 0.0, 0.4209], ["N", 0.6667, 0.3333, 0.4209], ["N", 0.8333, 0.6667, 0.4209], ["N", 0.8333, 0.1667, 0.4209], ["Ga", 0.0, 0.5, 0.3789], ["Ga", 0.1667, 0.8333, 0.3789], ["Ga", 0.0, 0.0, 0.3789], ["Ga", 0.1667, 0.3333, 0.3789], ["Ga", 0.3333, 0.6667, 0.3789], ["Ga", 0.3333, 0.1667, 0.3789], ["Ga", 0.5, 0.5, 0.3789], ["Ga", 0.6667, 0.8333, 0.3789], ["Ga", 0.5, 0.0, 0.3789], ["Ga", 0.6667, 0.3333, 0.3789], ["Ga", 0.8333, 0.6667, 0.3789], ["Ga", 0.8333, 0.1667, 0.3789], ["N", 0.1667, 0.6667, 0.3652], ["N", 0.3333, 1.0, 0.3652], ["N", 0.1667, 0.1667, 0.3652], ["N", 0.3333, 0.5, 0.3652], ["N", 0.5, 0.8333, 0.3652], ["N", 0.5, 0.3333, 0.3652], ["N", 0.6667, 0.6667, 0.3652], ["N", 0.8333, 1.0, 0.3652], ["N", 0.6667, 0.1667, 0.3652], ["N", 0.8333, 0.5, 0.3652], ["N", 0.0, 0.8333, 0.3652], ["N", 1.0, 0.3333, 0.3652], ["H", 0.3333, 1.0, 0.3433], ["H", 0.1667, 0.1667, 0.3433], ["H", 0.3333, 0.5, 0.3433], ["H", 0.5, 0.8333, 0.3433], ["H", 0.6667, 0.6667, 0.3433], ["H", 0.6667, 0.1667, 0.3433], ["H", 0.8333, 0.5, 0.3433], ["H", 0.0, 0.8333, 0.3433], ["H", 1.0, 0.3333, 0.3433], ["Ga", 0.0012, 0.503, 0.9984], ["Ga", 0.1702, 0.8326, 0.9993], ["Ga", 0.9996, 0.9991, 0.0065], ["Ga", 0.1678, 0.333, 0.9999], ["Ga", 0.3323, 0.6623, 1.0], ["Ga", 0.3366, 0.1651, 0.9988], ["Ga", 0.4972, 0.4964, 0.0006], ["Ga", 0.6644, 0.8299, 0.9997], ["Ga", 0.5008, 0.0004, 0.0006], ["Ga", 0.6703, 0.3375, 0.9991], ["Ga", 0.8289, 0.6638, 0.9994], ["Ga", 0.834, 0.1682, 0.9977], ["N", 0.1688, 0.6678, 0.0136], ["N", 0.3336, 0.9992, 0.0143], ["N", 0.1687, 0.1649, 0.0135], ["N", 0.3332, 0.4975, 0.0149], ["N", 0.4996, 0.832, 0.0133], ["N", 0.5009, 0.3319, 0.0137], ["N", 0.6643, 0.6648, 0.0139], ["N", 0.8318, 0.9986, 0.0135], ["N", 0.6681, 0.1691, 0.0129], ["N", 0.8333, 0.5018, 0.0143], ["N", 0.0001, 0.8307, 0.0126], ["N", 0.0006, 0.3338, 0.0126], ["Ga", 0.1669, 0.6664, 0.0552], ["Ga", 0.3336, 0.0001, 0.0556], ["Ga", 0.1692, 0.1685, 0.056], ["Ga", 0.3337, 0.5001, 0.0559], ["Ga", 0.4994, 0.8328, 0.0553], ["Ga", 0.5008, 0.3333, 0.0553], ["Ga", 0.6661, 0.666, 0.0555], ["Ga", 0.8313, 0.0001, 0.056], ["Ga", 0.6669, 0.1677, 0.055], ["Ga", 0.8331, 0.4997, 0.0554], ["Ga", 0.0, 0.8308, 0.0558], ["Ga", 0.9999, 0.3338, 0.0547], ["N", 0.0, 0.5, 0.0694], ["N", 0.1667, 0.8333, 0.0694], ["N", 0.0, 0.0, 0.0694], ["N", 0.1667, 0.3333, 0.0694], ["N", 0.3333, 0.6667, 0.0694], ["N", 0.3333, 0.1667, 0.0694], ["N", 0.5, 0.5, 0.0694], ["N", 0.6667, 0.8333, 0.0694], ["N", 0.5, 0.0, 0.0694], ["N", 0.6667, 0.3333, 0.0694], ["N", 0.8333, 0.6667, 0.0694], ["N", 0.8333, 0.1667, 0.0694], ["Ga", 0.0, 0.5, 0.1114], ["Ga", 0.1667, 0.8333, 0.1114], ["Ga", 0.0, 0.0, 0.1114], ["Ga", 0.1667, 0.3333, 0.1114], ["Ga", 0.3333, 0.6667, 0.1114], ["Ga", 0.3333, 0.1667, 0.1114], ["Ga", 0.5, 0.5, 0.1114], ["Ga", 0.6667, 0.8333, 0.1114], ["Ga", 0.5, 0.0, 0.1114], ["Ga", 0.6667, 0.3333, 0.1114], ["Ga", 0.8333, 0.6667, 0.1114], ["Ga", 0.8333, 0.1667, 0.1114], ["N", 0.1667, 0.6667, 0.1251], ["N", 0.3333, 1.0, 0.1251], ["N", 0.1667, 0.1667, 0.1251], ["N", 0.3333, 0.5, 0.1251], ["N", 0.5, 0.8333, 0.1251], ["N", 0.5, 0.3333, 0.1251], ["N", 0.6667, 0.6667, 0.1251], ["N", 0.8333, 1.0, 0.1251], ["N", 0.6667, 0.1667, 0.1251], ["N", 0.8333, 0.5, 0.1251], ["N", 0.0, 0.8333, 0.1251], ["N", 1.0, 0.3333, 0.1251], ["Ga", 0.1667, 0.6667, 0.1671], ["Ga", 0.3333, 1.0, 0.1671], ["Ga", 0.1667, 0.1667, 0.1671], ["Ga", 0.3333, 0.5, 0.1671], ["Ga", 0.5, 0.8333, 0.1671], ["Ga", 0.5, 0.3333, 0.1671], ["Ga", 0.6667, 0.6667, 0.1671], ["Ga", 0.8333, 1.0, 0.1671], ["Ga", 0.6667, 0.1667, 0.1671], ["Ga", 0.8333, 0.5, 0.1671], ["Ga", 0.0, 0.8333, 0.1671], ["Ga", 1.0, 0.3333, 0.1671], ["N", 0.0, 0.5, 0.1808], ["N", 0.1667, 0.8333, 0.1808], ["N", 0.0, 0.0, 0.1808], ["N", 0.1667, 0.3333, 0.1808], ["N", 0.3333, 0.6667, 0.1808], ["N", 0.3333, 0.1667, 0.1808], ["N", 0.5, 0.5, 0.1808], ["N", 0.6667, 0.8333, 0.1808], ["N", 0.5, 0.0, 0.1808], ["N", 0.6667, 0.3333, 0.1808], ["N", 0.8333, 0.6667, 0.1808], ["N", 0.8333, 0.1667, 0.1808], ["Ga", 0.0, 0.5, 0.2228], ["Ga", 0.1667, 0.8333, 0.2228], ["Ga", 0.0, 0.0, 0.2228], ["Ga", 0.1667, 0.3333, 0.2228], ["Ga", 0.3333, 0.6667, 0.2228], ["Ga", 0.3333, 0.1667, 0.2228], ["Ga", 0.5, 0.5, 0.2228], ["Ga", 0.6667, 0.8333, 0.2228], ["Ga", 0.5, 0.0, 0.2228], ["Ga", 0.6667, 0.3333, 0.2228], ["Ga", 0.8333, 0.6667, 0.2228], ["Ga", 0.8333, 0.1667, 0.2228], ["N", 0.1667, 0.6667, 0.2365], ["N", 0.3333, 1.0, 0.2365], ["N", 0.1667, 0.1667, 0.2365], ["N", 0.3333, 0.5, 0.2365], ["N", 0.5, 0.8333, 0.2365], ["N", 0.5, 0.3333, 0.2365], ["N", 0.6667, 0.6667, 0.2365], ["N", 0.8333, 1.0, 0.2365], ["N", 0.6667, 0.1667, 0.2365], ["N", 0.8333, 0.5, 0.2365], ["N", 0.0, 0.8333, 0.2365], ["N", 1.0, 0.3333, 0.2365], ["H", 0.3333, 1.0, 0.2584], ["H", 0.1667, 0.1667, 0.2584], ["H", 0.3333, 0.5, 0.2584], ["H", 0.5, 0.8333, 0.2584], ["H", 0.6667, 0.6667, 0.2584], ["H", 0.6667, 0.1667, 0.2584], ["H", 0.8333, 0.5, 0.2584], ["H", 0.0, 0.8333, 0.2584], ["H", 1.0, 0.3333, 0.2584], ["N", 0.1219, 0.8947, 0.8266], ["Ta", 0.0816, 0.4248, 0.815], ["Ta", 0.2209, 0.5375, 0.7255], ["O", 0.1951, 0.3306, 0.9615], ["Ta", 0.369, 0.3063, 0.8709], ["O", 0.3821, 0.976, 0.7416], ["Ta", 0.3094, 0.4814, 0.9372], ["N", 0.2466, 0.1348, 0.7221], ["O", 0.808, 0.156, 0.6376], ["O", 0.7278, 0.7704, 0.6992], ["N", 0.9216, 0.1898, 0.8895], ["O", 0.4309, 0.6033, 0.695], ["O", 0.199, 0.8656, 0.9601], ["La", 0.5327, 0.2657, 0.6795], ["O", 0.5218, 0.8667, 0.6876], ["O", 0.9785, 0.9524, 0.8692], ["N", 0.8494, 0.6936, 0.6462], ["N", 0.8222, 0.6752, 0.8563], ["Ta", 0.3472, 0.9958, 0.9387], ["N", 0.3718, 0.3496, 0.9106], ["O", 0.922, 0.3318, 0.7896], ["Ta", 0.8796, 0.5005, 0.7354], ["N", 0.0543, 0.5099, 0.7416], ["Ta", 0.0539, 0.8153, 0.8788], ["N", 0.4958, 0.4672, 0.8483], ["N", 0.1707, 0.4173, 0.6918], ["O", 0.8414, 0.029, 0.6833], ["O", 0.7069, 0.857, 0.6422], ["O", 0.1907, 0.1495, 0.7813], ["Ta", 0.5895, 0.9406, 0.8303], ["O", 0.2529, 0.4072, 0.749], ["O", 0.1672, 0.4637, 0.9108], ["Ta", 0.6825, 0.5166, 0.8335], ["O", 0.8539, 0.4138, 0.9056], ["N", 0.6154, 0.0598, 0.7975], ["O", 0.4581, 0.3424, 0.7811], ["O", 0.4457, 0.464, 0.6434], ["O", 0.9071, 0.9249, 0.7965], ["O", 0.7878, 0.9871, 0.8443], ["La", 0.6876, 0.0098, 0.9265], ["O", 0.5077, 0.973, 0.6406], ["N", 0.0389, 0.854, 0.6896], ["La", 0.9502, 0.3344, 0.6721], ["O", 0.4396, 0.9284, 0.9091], ["O", 0.1829, 0.2342, 0.8629], ["O", 0.506, 0.7837, 0.7985], ["O", 0.4885, 0.4848, 0.9604], ["O", 0.1271, 0.7113, 0.8642], ["O", 0.4971, 0.3824, 0.7291], ["Ta", 0.9949, 0.3846, 0.8921], ["O", 0.6535, 0.3308, 0.6417], ["Ta", 0.6823, 0.0227, 0.6662], ["Ta", 0.0758, 0.9568, 0.7903], ["Ta", 0.8555, 0.5407, 0.9366], ["N", 0.3322, 0.9895, 0.6854], ["Ta", 0.4865, 0.6165, 0.8185], ["O", 0.6788, 0.3729, 0.9592], ["O", 0.0372, 0.4382, 0.8539], ["N", 0.3676, 0.1645, 0.9589], ["O", 0.5049, 0.1818, 0.9118], ["O", 0.8178, 0.1412, 0.9597], ["O", 0.4921, 0.9925, 0.9609], ["N", 0.3812, 0.7137, 0.7418], ["Ta", 0.9794, 0.6627, 0.6672], ["O", 0.0884, 0.5978, 0.8095], ["O", 0.69, 0.1686, 0.6868], ["N", 0.7105, 0.3458, 0.7534], ["Ta", 0.3145, 0.2786, 0.7521], ["Ta", 0.1784, 0.9869, 0.6587], ["Ta", 0.5699, 0.7507, 0.721], ["Ta", 0.3458, 0.8362, 0.6696], ["Ta", 0.7622, 0.8087, 0.8643], ["O", 0.1556, 0.3711, 0.6384], ["O", 0.3348, 0.6687, 0.6419], ["Ta", 0.504, 0.3228, 0.9347], ["O", 0.2263, 0.9539, 0.8977], ["N", 0.7102, 0.3724, 0.8181], ["Ta", 0.2076, 0.7853, 0.8241], ["O", 0.6599, 0.5128, 0.9175], ["O", 0.5843, 0.6315, 0.7477], ["O", 0.6318, 0.9198, 0.7425], ["N", 0.1794, 0.8285, 0.6415], ["O", 0.2805, 0.5013, 0.8139], ["N", 0.8729, 0.5121, 0.6944], ["N", 0.3953, 0.8874, 0.8446], ["Ta", 0.4441, 0.0245, 0.8746], ["O", 0.2147, 0.6947, 0.6932], ["O", 0.3065, 0.8427, 0.7897], ["Ta", 0.9812, 0.1248, 0.8577], ["Ta", 0.7289, 0.2639, 0.7894], ["O", 0.0015, 0.5327, 0.6416], ["Ta", 0.3156, 0.5041, 0.6618], ["Ta", 0.4597, 0.8824, 0.7629], ["O", 0.6268, 0.0748, 0.8646], ["Ta", 0.6229, 0.4906, 0.7611], ["O", 0.8049, 0.6681, 0.9598], ["O", 0.9678, 0.7083, 0.9106], ["O", 0.0926, 0.8718, 0.7557], ["O", 0.3192, 0.6193, 0.9618], ["O", 0.6588, 0.815, 0.9603], ["O", 0.0195, 0.2282, 0.824], ["Ta", 0.2143, 0.9553, 0.7229], ["O", 0.4774, 0.6289, 0.9176], ["N", 0.6369, 0.5938, 0.801], ["N", 0.5722, 0.7493, 0.8485], ["N", 0.7448, 0.8199, 0.9043], ["Ta", 0.857, 0.8643, 0.6679], ["N", 0.0197, 0.9987, 0.6428], ["O", 0.8245, 0.6196, 0.7525], ["Ta", 0.6522, 0.6775, 0.9327], ["N", 0.9784, 0.5335, 0.9606], ["O", 0.4116, 0.1688, 0.8595], ["O", 0.3314, 0.1573, 0.6422]]}, "definitions": "The barrier for holes is the channel's valence edge less the insulator's, and that for electrons is the insulator's conduction edge less the channel's. By our own rule, the glass's valence edge passes over one filled level for every 20 anions, which in oxides usually puts it 0.2 to 0.7 eV under the highest, and with nitrogen can put it further. Its conduction edge passes over up to as many empty levels that are spread over fewer than ten atoms.", "run_times": ["r²SCAN and HSE06 on the channel's crystal (4 atoms): 11 s on 16 vCPUs (Intel Xeon).", "melt, quench and vibrations of the glass with PET-MAD, 6 runs (99 atoms): 2,237 to 3,232 s each on 4 vCPUs (AMD EPYC).", "r²SCAN relaxation of the glass in the DFT code, 6 runs (99 atoms): 227 to 2,453 s each on 16 vCPUs (AMD EPYC, Intel Xeon).", "levels of the glass in the DFT code, once with HSE06 and twice with dielectric-dependent PBE0, 6 runs (99 atoms): 303 to 425 s each on 16 vCPUs (Intel Xeon).", "melt and quench of the insulator on the channel with PET-MAD, 10 runs (281 atoms): 1,267 to 1,944 s each on 16 vCPUs (AMD EPYC).", "r²SCAN relaxation of the stack in the DFT code, 10 runs (371 atoms): 346 to 812 s each on 16 vCPUs (AMD EPYC, Intel Xeon)."]}